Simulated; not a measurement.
{"subject": "Segregation of O as an interstitial to the coincidence interface of NiAl(110) with Si-terminated 3C-SiC(111)", "series": ["Guests as interstitials at the coincidence interface of NiAl(110) with Si-terminated 3C-SiC(111), in which the guest changes", "O as an interstitial at the interfaces of NiAl (CsCl type), in which the other material or the faces that meet changes"], "method": "Plane-wave PAW r²SCAN, at a cutoff of 540 eV, with no spin–orbit coupling, zero-point energy or entropy. The periodic cell has 232 sites and one guest for every 1.16 nm² of the interface, 8.1 Å from its images. Its size is fixed, and its second interface, whose atoms are held, is 12.2 Å away across the NiAl. The learned potential PET-MAD proposed forms at the interface from 66 starts. r²SCAN relaxed 6 of those forms, mostly the likeliest to be lowest. The perfect crystal, in a cell of 128 sites, was searched likewise. Throughout, the perfect crystal included, the guest is an added atom. It may prefer another sort of site, which isn't compared here. A guest beside a vacancy wasn't tried, and a large one may lie lower there. Nor was it tried on the sites of the SiC or inside that, where it may lie lower. Relaxations ran to 0.015 eV/Å, looser than the program's default, on 3 k-points with a Gaussian smearing of 0.25 eV. Each energy is a single point on 22 k-points, at a smearing of 0.15 eV, with a search for lower electronic states, extrapolated to no smearing. In those the program solves a few k-points and interpolates to the rest, which isn't its default, and the search's trials take a coarser mesh. The other cells' meshes are about as dense. The other methods are such single points on r²SCAN's lowest structures, scaled to their own volume of NiAl: PBEsol (510 eV, lengths × 0.9993) and RPBE (510 eV, lengths × 1.0186). Neighbours are an element's atoms up to 1.25 times as far as its nearest. A segregation energy is a form's energy less that of the guest's lowest form in the perfect crystal, so a negative one means that the interface binds it. Whether the guest would dissolve or precipitate isn't tested.", "known_errors": "In our tests on 6 cases at interfaces, twice the area moved the lowest segregation energy by 0.04 eV on average (8% of the mean size, and at most 0.11 eV), and the change in the work of separation by 0.07 eV on average (8% of the mean size, and at most 0.18 eV). Harder searches on other potentials found a form over 0.05 eV lower, in the bulk or at the interface, in none of 20 random cases, and on the faces in 4 of 20. None of those tests had a compound wire or SiO2. An added guest in a conducting compound has many forms. ", "lab_check": "Too few measurements could be compared to pass or fail our segregation energies at interfaces. Against the only one, a loosely measured enthalpy at Al's interface with Al₂O₃, r²SCAN bound the guest too weakly, by 57% of the measured size.", "clean_interface": {"method": "r²SCAN", "surface_cells_of_wire_and_partner": [10, 14], "angle_between_their_shortest_lattice_vectors_deg": 10.9, "wire_strain_percent": 0, "partner_principal_strains_percent": [1.4, -0.6], "wire_thickness_A": 12.2, "partner_thickness_A": 10.4, "wire_atoms_in_a_full_layer": 20, "wire_atoms_added_at_the_interface": 0, "wires_outer_layers": [{"atoms": 20, "spacing_from_the_partners_first_layer_A": 2.3}], "pairs_across_the_interface": {"Al-C": {"shortest_A": 3.08}, "Al-Si": {"shortest_A": 2.46, "within_2.78_A": {"pairs_per_nm2": 5.2, "mean_A": 2.58}}, "Ni-C": {"shortest_A": 2.21, "within_2.4_A": {"pairs_per_nm2": 0.9, "mean_A": 2.21}}, "Ni-Si": {"shortest_A": 2.33, "within_2.82_A": {"pairs_per_nm2": 11.2, "mean_A": 2.45}}}, "work_of_separation_J_m2": 3.04, "work_of_adhesion_against_a_perfect_face_J_m2": 3.04, "work_of_parting_one_layer_within_the_wire_J_m2": 3.46, "found_by": "learned potentials' searches over translations and the number of the wire's formula units, with the lowest forms relaxed in r²SCAN. The orientation and termination were chosen, and the interface was kept sharp."}, "in_the_perfect_crystal": [{"form": "interstitial", "r²SCAN": {"nearest_site_of_the_clean_cell_A": 1.59, "guest_to_neighbours_A": {"Al": [1.77, 1.77], "Ni": [1.92, 1.92]}, "guest_Voronoi_volume_A3": 8.4, "largest_move_of_the_host_A": 0.33, "guest_Bader_charge_e": -1.6, "guest_Hirshfeld_moment_muB": 0.0}, "PBEsol": {"guest_Hirshfeld_moment_muB": 0.0}, "RPBE": {"guest_Hirshfeld_moment_muB": 0.0}}], "at_the_interface": [{"form": "interstitial, 0.3 Å from the plane", "such_places_per_nm2": 0.86, "r²SCAN": {"nearest_site_of_the_clean_cell_A": 1.45, "guest_to_neighbours_A": {"Si": [1.68], "Al": [1.85, 1.86], "Ni": [2.08]}, "guest_Voronoi_volume_A3": 9.6, "largest_move_of_the_host_A": 0.43, "guest_Bader_charge_e": -1.75, "guest_Hirshfeld_moment_muB": 0.0, "segregation_energy_eV": -3.39}, "PBEsol": {"guest_Hirshfeld_moment_muB": 0.0}, "RPBE": {"guest_Hirshfeld_moment_muB": 0.0}}, {"form": "interstitial, 0.3 Å from the plane", "such_places_per_nm2": 0.86, "r²SCAN": {"nearest_site_of_the_clean_cell_A": 1.51, "guest_to_neighbours_A": {"Si": [1.69], "Al": [1.83, 1.88], "Ni": [2.2, 2.56]}, "guest_Voronoi_volume_A3": 9.7, "largest_move_of_the_host_A": 0.92, "guest_Bader_charge_e": -1.76, "guest_Hirshfeld_moment_muB": 0.0, "segregation_energy_eV": -3.19}}, {"form": "interstitial, 0.3 Å from the plane", "such_places_per_nm2": 0.86, "r²SCAN": {"nearest_site_of_the_clean_cell_A": 1.38, "guest_to_neighbours_A": {"Si": [1.68], "Al": [1.87, 1.92], "Ni": [1.94]}, "guest_Voronoi_volume_A3": 9.8, "largest_move_of_the_host_A": 0.57, "guest_Bader_charge_e": -1.73, "guest_Hirshfeld_moment_muB": 0.0, "segregation_energy_eV": -2.96}}, {"form": "interstitial, 0.2 Å from the plane", "such_places_per_nm2": 0.86, "r²SCAN": {"nearest_site_of_the_clean_cell_A": 1.34, "guest_to_neighbours_A": {"Si": [1.66], "Al": [1.72], "Ni": [2.1, 2.24]}, "guest_Voronoi_volume_A3": 10.4, "largest_move_of_the_host_A": 0.41, "guest_Bader_charge_e": -1.65, "guest_Hirshfeld_moment_muB": 0.0, "segregation_energy_eV": -2.94}}, {"form": "interstitial, 0.3 Å from the plane", "such_places_per_nm2": 0.86, "r²SCAN": {"nearest_site_of_the_clean_cell_A": 1.5, "guest_to_neighbours_A": {"Si": [1.67], "Al": [1.75], "Ni": [2.09, 2.13]}, "guest_Voronoi_volume_A3": 10.3, "largest_move_of_the_host_A": 0.6, "guest_Bader_charge_e": -1.65, "guest_Hirshfeld_moment_muB": 0.0, "segregation_energy_eV": -2.91}}, {"form": "interstitial, 0.3 Å from the plane", "such_places_per_nm2": 0.86, "r²SCAN": {"nearest_site_of_the_clean_cell_A": 1.44, "guest_to_neighbours_A": {"Si": [1.66], "Al": [1.78], "Ni": [1.95, 2.3]}, "guest_Voronoi_volume_A3": 10.2, "largest_move_of_the_host_A": 0.54, "guest_Bader_charge_e": -1.63, "guest_Hirshfeld_moment_muB": 0.0, "segregation_energy_eV": -2.84}}], "lowest_form": {"segregation_energy_eV": {"r²SCAN": -3.39, "PBEsol": -3.0, "RPBE": -2.97}, "agreement": "The methods agree on the sign. In r²SCAN, PBEsol and RPBE the interface binds the guest. They span 0.42 eV, or 12% of the largest."}, "cohesion": {"method": "The cell is parted between its two materials by 13 Å of vacuum, with a dipole correction, and relaxed. The change in the work of separation is the guest's energy on the faces less that in its lowest form at the interface (Rice and Wang's measure), so a positive one strengthens it and a negative one embrittles it. This is ideal brittle parting, with no plasticity, and it matters only as far as the guest gathers there. r²SCAN relaxed 5 of the potential's forms on the faces. The two materials stay joined at the cell's second interface.", "lab_check": "This sort missed its lab check, of the sign of a guest's effect on adhesion. With the guest in the lowest form that counted on either face, r²SCAN (in some cases r²SCAN+rVV10) had the right sign in 12 of 13 cases where it lowers a measured adhesion, and in 6 of 11 where it raises one (3 of 11 before we found values on oxides' faces unsound, and stopped counting them). With the guest kept on the wire's face those were 9 of 13 and 9 of 11. Most of the measurements are loose, and a bare face can be far more reactive than a real one.", "doubts": ["Some of these results are doubtful; see the notes after them."], "with_the_guest_on_the_face_of_the_wire": {"form": "added, 1.0 Å beyond the outermost plane of the face of NiAl", "r²SCAN": {"guest_to_neighbours_A": {"Al": [1.8, 1.8], "Ni": [1.96]}, "largest_move_of_the_host_A": 0.15, "guest_Bader_charge_e": -1.58, "guest_Hirshfeld_moment_muB": 0.0, "change_in_work_function_eV": 0.05, "segregation_energy_eV": -2.65}, "PBEsol": {"guest_Hirshfeld_moment_muB": 0.0}, "RPBE": {"guest_Hirshfeld_moment_muB": 0.0}, "change_in_work_of_separation_eV_per_guest": {"r²SCAN": 0.75, "PBEsol": 0.51, "RPBE": 0.47}, "at_this_coverage": {"r²SCAN": {"J_m2": 0.1, "percent_of_the_clean_work": 3.4}}, "agreement": "The methods agree on the sign. In r²SCAN, PBEsol and RPBE it raises the work of this parting, which isn't the easiest. They span 0.28 eV, or 37% of the largest."}, "with_the_guest_on_the_face_of_the_other_material": {"form": "added, 1.2 Å beyond the outermost plane of the face of SiC", "r²SCAN": {"guest_to_neighbours_A": {"Si": [1.76, 1.76], "C": [2.41, 2.8, 2.81]}, "largest_move_of_the_host_A": 0.27, "guest_Bader_charge_e": -1.61, "guest_Hirshfeld_moment_muB": 0.05, "change_in_work_function_eV": -0.01, "segregation_energy_eV": -3.36}, "PBEsol": {"guest_Hirshfeld_moment_muB": 0.05}, "RPBE": {"guest_Hirshfeld_moment_muB": 0.04}, "change_in_work_of_separation_eV_per_guest": {"r²SCAN": 0.03, "PBEsol": -0.51, "RPBE": -0.31}, "at_this_coverage": {"r²SCAN": {"J_m2": 0.0, "percent_of_the_clean_work": 0.1}}, "agreement": "In PBEsol and RPBE it lowers the work of separation of the interface. In r²SCAN the value is within 0.05 eV of zero. They span 0.54 eV, or 106% of the largest."}, "notes_on_the_results": {"doubts": ["In r²SCAN, PBEsol and RPBE, on the faces, the cell without the guest is magnetic, and the guest can change its moments."]}}, "structure": {"about": "The lowest form at the interface, relaxed in r²SCAN, in Å, from the guest outwards. The interface is normal to z.", "cell": [[0.0, 8.099, 0.0], [-14.318, 0.0, 0.0], [-0.861, 0.556, 22.527]], "atoms": "O 0.00 0.00 0.00; Si -0.04 0.07 1.68; Al -1.49 0.43 -1.02; Al 1.51 0.40 -1.01; Ni 0.12 -1.90 -0.84; Ni -0.07 2.53 -0.93; C 1.32 -1.08 2.16; C -1.75 -0.50 2.11; C 0.32 1.83 2.09; Ni 0.02 0.46 -3.03; Si 0.93 -2.77 1.44; Ni -2.73 -1.72 -0.94; Si -2.15 -2.21 1.36; Si 3.02 -0.56 1.44; Ni 2.94 -1.51 -0.79; Si 2.04 2.40 1.35; Si -1.03 2.97 1.41; Si -3.11 0.65 1.52; Al -1.32 -1.63 -2.93; Al 1.49 -1.61 -2.90; Ni -2.84 2.36 -0.11; Ni 2.77 2.40 -0.94; C -0.77 -3.38 2.05; Al -1.41 2.43 -2.94; Al 1.44 2.44 -2.96; Al 1.53 -3.69 -0.94; Al -1.47 -3.71 -0.97; Ni -2.76 0.30 -3.04; C 3.38 1.22 2.05; Ni 2.89 0.45 -2.97; C -2.77 2.41 2.09; Al -4.17 0.33 -0.94; Si 1.33 -1.08 4.03; Si 0.31 1.84 3.99; Si -1.76 -0.50 4.01; Al 4.37 0.39 -0.94; Ni 0.04 -3.65 -2.95; C -0.38 -1.65 4.61; C 1.67 0.68 4.61; C -1.41 1.25 4.59; C 2.31 -3.96 2.08; C 4.39 -1.65 2.15; C -3.83 -2.80 2.06; Ni 0.07 -1.62 -4.96; Al 1.47 0.42 -5.00; C -4.82 0.07 2.07; Al -1.36 0.41 -5.06; Si -0.74 -3.38 3.96; Si 3.37 1.24 3.96; Al -4.19 -1.66 -2.96; Si -2.78 2.40 3.99; Al 4.34 -1.62 -2.87; Si 4.02 -3.37 1.51; Ni -2.80 -3.63 -3.03; Ni 2.91 -3.66 -2.92; Ni 0.05 2.46 -4.99; Al -4.18 2.38 -2.84; Si 5.10 1.83 1.40; Si -5.22 -1.67 1.36; Al -4.21 -3.70 -0.96; Si -4.19 3.54 1.52; Al 4.36 -3.64 -0.92; Al 4.34 2.43 -2.91; C 2.70 -2.23 4.63; C -3.46 -1.07 4.60; C 0.63 3.57 4.60; Ni -5.54 -1.66 -0.95; Ni 2.91 -1.60 -4.91; Ni -2.77 -1.64 -4.98; Ni -5.61 2.29 -0.75; Ni 5.86 -1.54 -0.90; Si -3.81 -2.80 3.96; Si 4.39 -1.65 4.02; Ni -2.80 2.45 -4.93; Si 2.33 4.14 3.98; Ni 5.69 2.33 -0.89; Ni 2.91 2.44 -4.95; Si -4.83 0.08 3.97; Ni -5.58 0.35 -2.95; Si 6.07 -1.11 1.40; Al 1.50 -3.63 -4.96; Al -1.35 -3.64 -5.00; Si -6.17 1.26 1.45; Ni 5.81 0.40 -2.95; Al -4.20 0.41 -5.00; Al 4.34 0.41 -4.93; C 4.74 0.10 4.62; C 3.70 2.98 4.62; C -2.44 4.15 4.58; C -4.48 1.82 4.60; Si -0.38 -1.64 6.50; Si 1.67 0.68 6.50; Si -1.41 1.25 6.48; C 6.44 0.65 2.06; C 5.39 3.55 2.14; C -5.87 2.98 2.15; C -0.04 0.11 7.10; Al -7.05 0.36 -0.93; Ni 0.06 0.44 -7.11; Al -1.33 -1.59 -7.03; Ni -5.63 -3.68 -2.91; Al 1.51 -1.60 -7.00; Si 2.69 -2.23 6.52; Si -3.45 -1.06 6.49; Si 0.64 3.57 6.49; Ni 5.80 -3.67 -2.88; Al -4.25 -3.66 -4.99; Al 4.36 -3.63 -4.93; C -6.88 -2.22 2.12; Al 1.49 2.44 -7.00; Al -1.39 2.45 -7.03; Ni 2.92 0.44 -6.97; Si 6.43 0.66 3.97; Si 5.40 3.55 4.02; Ni -2.79 0.41 -7.08; Ni -5.65 -1.62 -4.94; Si -5.86 2.98 4.03; C 0.99 -2.80 7.11; C -2.08 -2.21 7.09; Ni 5.78 -1.59 -4.90; C -1.07 3.00 7.08; C 3.04 -0.47 7.13; C -3.11 0.68 7.11; C 2.00 2.42 7.13; Ni -5.64 2.41 -4.89; Ni 0.08 -3.64 -6.99; C 5.75 -2.80 4.63; C -5.50 -3.37 4.61; Ni 5.81 2.41 -4.89; Al 7.25 -1.64 -2.91; C -6.52 -0.48 4.61; Al -7.08 -3.65 -0.92; Si 4.74 0.11 6.51; Si -2.43 4.15 6.47; Si 3.71 2.98 6.52; Si -4.48 1.82 6.50; Al 7.26 2.40 -2.84; Si -6.87 -2.22 3.99; Si 7.08 -3.97 1.52; Al -4.22 -1.59 -6.98; Al 4.35 -1.61 -6.93; Ni -2.80 -3.60 -6.99; Ni 2.94 -3.65 -6.98; Al -4.24 2.46 -6.98; C 6.77 2.40 4.64; Al 4.37 2.45 -6.94; Al 7.26 0.41 -4.92; C 4.06 -3.38 7.14; C -5.15 -1.63 7.11; C -4.12 3.57 7.08; Ni -5.65 0.41 -6.96; C 5.08 1.83 7.19; Si -0.04 0.11 9.00; Ni 5.79 0.43 -6.87; Si 5.76 -2.80 6.51; Si -5.49 -3.37 6.50; Al 1.54 0.40 -9.07; Si -6.51 -0.48 6.50; Ni 0.13 -1.60 -9.11; Al -1.37 0.45 -9.14; Ni 0.05 2.44 -9.05; C 6.10 -1.05 7.12; Al 7.22 -3.65 -4.93; Si 0.98 -2.81 9.01; Si -2.06 -2.24 8.99; Si -1.07 3.00 8.97; Si 3.00 -0.46 9.02; C -6.17 1.25 7.16; Si -3.08 0.67 9.01; Si 1.98 2.41 9.02; Ni -2.78 -1.55 -9.04; Ni 2.99 -1.63 -9.04; C 1.31 -1.05 9.54; Ni -5.68 -3.60 -6.98; Si 6.78 2.40 6.54; Ni 5.79 -3.62 -6.97; C -1.72 -0.47 9.59; Ni 2.96 2.40 -9.00; Al -1.37 -3.60 -9.01; Al 1.53 -3.65 -8.99; C 0.27 1.86 9.66; Ni -2.86 2.51 -9.09; Al 4.39 0.42 -8.88; Al -4.26 0.50 -9.03; Al 7.21 -1.60 -6.92; C -0.71 -3.37 9.59; C -2.76 2.42 9.60; Al 7.23 2.47 -6.93; C 3.34 1.29 9.71; Si 4.05 -3.36 9.03; Si -5.12 -1.66 9.00; Si -4.10 3.59 8.97; Al -4.26 -3.56 -8.98; Si 5.08 1.82 9.11; Al 4.40 -3.64 -8.99; C -3.76 -2.79 9.59; Ni -5.68 -1.52 -8.95; C 4.40 -1.63 9.67; C 2.37 4.14 9.65; Ni 5.81 -1.57 -8.95; C -4.77 0.10 9.69; Si 6.11 -1.06 8.99; C -7.19 4.15 7.13; Ni 5.77 2.46 -9.00; Ni -5.73 2.53 -9.04; Si -6.14 1.25 9.07; Ni 0.23 0.36 -11.10; Al -1.32 -1.59 -11.04; Al 1.65 -1.69 -11.05; Ni 3.21 0.39 -10.91; Al 1.49 2.39 -11.06; Al 7.20 0.47 -8.87; Al -1.47 2.54 -11.05; Ni -2.94 0.55 -11.09; Ni 0.11 -3.71 -10.92; C -5.79 3.01 9.56; C 5.45 3.61 9.68; C 6.46 0.66 9.76; Ni -2.87 -3.48 -10.92; Al -4.25 -1.44 -10.98; Ni 2.99 -3.80 -10.91; Al 4.47 -1.67 -10.96; C -6.84 -2.19 9.64; Al 7.19 -3.58 -8.98; Al -4.39 2.60 -11.03; Al 4.37 2.44 -11.11; Si -7.15 4.18 9.03; Ni 5.81 0.45 -10.80; Ni -5.90 0.52 -10.87; Ni -5.73 -3.38 -10.92; Ni 5.80 -3.60 -11.09; Al 7.23 -1.51 -10.97; Al 7.15 2.55 -11.00"}, "run_times": ["relaxations with the learned potential PET-MAD, which propose the guest's sites, 3 runs (128 to 232 atoms): 197 to 515 s each on 16 vCPUs (AMD EPYC, Intel Xeon).", "r²SCAN relaxation, 8 runs (128 to 232 atoms): 140 to 869 s each on 8 vCPUs (AMD EPYC, Intel Xeon).", "r²SCAN single point, with a search for lower electronic states, in the DFT code (128 atoms): 41 s on one H100.", "r²SCAN single point, with a search for lower electronic states, in the DFT code, 10 runs (129 to 233 atoms): 42 to 215 s each on one H200.", "PBEsol stresses of the perfect crystal, for its lattice, in the DFT code (2 atoms): 5 s on 16 vCPUs (AMD EPYC).", "PBEsol single point, with a search for lower electronic states, in the DFT code, 8 runs (128 to 233 atoms): 19 to 92 s each on one H200.", "RPBE stresses of the perfect crystal, for its lattice, in the DFT code (2 atoms): 7 s on 16 vCPUs (AMD EPYC).", "RPBE single point, with a search for lower electronic states, in the DFT code, 7 runs (129 to 233 atoms): 21 to 96 s each on one H200.", "RPBE single point, with a search for lower electronic states, in the DFT code (128 atoms): 23 s on one H100.", "r²SCAN relaxation, 9 runs (233 atoms): 190 to 3,049 s each on 16 vCPUs (AMD EPYC, Intel Xeon).", "r²SCAN single point, with a search for lower electronic states, in the DFT code, 6 runs (232 to 233 atoms): 621 to 1,072 s each on 16 vCPUs (AMD EPYC, Intel Xeon).", "r²SCAN single point, with a search for lower electronic states, in the DFT code, in which at least one calculation stopped for want of memory (233 atoms): 767 s on 16 vCPUs (AMD EPYC).", "r²SCAN relaxation, 8 runs (232 to 233 atoms): 17 to 32 s each on one H200."]}